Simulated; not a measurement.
{"formula": "Ca2PbZrO6", "space_group": "R3", "property": "Bader charges", "method": {"name": "r²SCAN, with Bader's analysis of the density", "program": "our DFT code", "known_error": "In our tests on over 100 crystals, our DFT code's and VASP's mean charges of an element differed by 0.01 e in the median, and by about 0.3 e at most, in perchlorates, where our DFT code's match a calculation with all the electrons."}, "notes": ["A Bader charge is not an oxidation state: in a salt it's usually smaller, and in an alloy it also counts how the atoms share the space.", "Our own script averages the atoms' charges, and gives any maximum of the density on a bond between two like atoms of a non-metal or metalloid to those atoms.", "The values leave out spin–orbit coupling.", "The remaining notes are on the crystal's structure and ground state.", "The gap in r²SCAN is typically 20 to 30% too narrow, by our tests."], "structure": {"cell": {"a": 5.704, "c": 14.548}, "sites": [["Ca", "3a", 0, 0, 0], ["Ca", "3a", 0, 0, 0.4997], ["Pb", "3a", 0, 0, 0.2222], ["Zr", "3a", 0, 0, 0.7223], ["O", "9b", 0.067, 0.7226, 0.7892], ["O", "9b", 0.0712, 0.3599, 0.2916]], "relaxed_in": "r²SCAN", "starting_structure": "a calculated one from the Alexandria database"}, "values": {"mean_charges_e": {"Ca": 1.6, "Pb": 2.13, "Zr": 2.64, "O": -1.33}, "mean_basin_volumes_Å3": {"Ca": 12.1, "Pb": 14.0, "Zr": 10.2, "O": 14.7}}, "ground_state": {"method": "r²SCAN", "program": "our DFT code", "energy_above_hull_meV_per_atom": 25, "magnetic_order": "none"}, "run_times": {"this_property": ["Our DFT code, r²SCAN single point with Bader charges (10 atoms, 7×7×7 k-mesh): 31 s on 4 vCPUs (Intel Xeon)."]}}